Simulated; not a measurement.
{"formula": "Ca4Ti3O10", "space_group": "I4/mmm", "property": "Bader charges", "method": {"name": "r²SCAN, with Bader's analysis of the density", "program": "our DFT code", "known_error": "In our tests on over 100 crystals, our DFT code's and VASP's mean charges of an element differed by 0.01 e in the median, and by about 0.3 e at most, in perchlorates, where our DFT code's match a calculation with all the electrons."}, "notes": ["Sites are numbered by element in the order of the structure's list, and are given only where an element's atoms differ by 0.05 e or more.", "A Bader charge is not an oxidation state: in a salt it's usually smaller, and in an alloy it also counts how the atoms share the space.", "Our own script averages the atoms' charges, and gives any maximum of the density on a bond between two like atoms of a non-metal or metalloid to those atoms.", "The remaining notes are on the crystal's structure and ground state.", "The gap in r²SCAN is typically 20 to 30% too narrow, by our tests."], "caution": "The crystal's structure or ground state is in some doubt; see the notes after the results.", "values": {"mean_charges_e": {"Ca": 1.62, "Ti": 2.34, "O": -1.35}, "charges_of_unlike_sites_e": {"O1": -1.34, "O2": -1.34, "O3": -1.39, "O4": -1.34}, "mean_basin_volumes_Å3": {"Ca": 12.1, "Ti": 6.4, "O": 13.3}}, "structure": {"cell": {"a": 3.847, "c": 27.157}, "sites": [["Ca", "4e", 0, 0, 0.2968], ["Ca", "4e", 0, 0, 0.4309], ["Ti", "2a", 0, 0, 0], ["Ti", "4e", 0, 0, 0.1435], ["O", "4c", 0, 0.5, 0], ["O", "4e", 0, 0, 0.0709], ["O", "4e", 0, 0, 0.2141], ["O", "8g", 0, 0.5, 0.1418]], "relaxed_in": "r²SCAN", "starting_structure": "a calculated one from the Open Quantum Materials Database"}, "ground_state": {"method": "r²SCAN", "program": "our DFT code", "energy_above_hull_meV_per_atom": 51, "magnetic_order": "none"}, "notes_on_the_results": {"notes": ["The remaining notes are on the crystal's structure and ground state.", "Another structure of this formula, one from the Materials Project in space group Pbca, lies 44 meV per atom below the crystal."]}, "run_times": {"this_property": ["Our DFT code, r²SCAN single point with Bader charges (17 atoms, 200 k-points): 19 s on 4 vCPUs (AMD EPYC)."]}}